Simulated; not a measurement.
{"formula": "Sr4MnSn3O12", "space_group": "Im-3m", "property": "magnetic ground state among collinear orders", "method": {"name": "r²SCAN+U (U = 1.7 eV on Mn)", "program": "dft", "known_error": "On oxides and halides with a U in our tests, it told rightly whether a magnet has a net moment or is an antiferromagnet in 158 of 184, missed measured ordered moments by 0.3 μB on average, and gave an order to 10 of 11 that really have none. Its competing phases and elements may have used one too. Put on one zero, their energies agreed within 0.13 meV per atom in nine of ten, but about one magnetic run in fifty ended in another state."}, "notes": ["The moments are spins alone, and a site's is that within a sphere whose radius is about 0.4 of its atom's shortest bond.", "The values with spin–orbit coupling rest on a further run, with no atom moved and the spins started along c. All the others leave it out.", "In our tests on oxides, the gap in r²SCAN with a U missed measured ones by 0.5 eV on average, and was about as often too wide as too narrow."], "caution": "Some of these results are doubtful; see the notes after them.", "structure": {"cell": {"a": 7.995}, "sites": [["Sr", "8c", 0.25, 0.25, 0.25], ["Mn", "2a", 0, 0, 0], ["Sn", "6b", 0, 0.5, 0.5], ["O", "12d", 0.25, 0, 0.5], ["O", "12e", 0.2412, 0, 0]], "relaxed_in": "r²SCAN+U (U = 1.7 eV on Mn)", "starting_structure": "a calculated one from the Alexandria database"}, "values": {"magnetic_order": "antiferromagnetic", "kind_of_order_is_decided_in_this_method": false, "net_moment_μB_per_formula_unit": 0.0, "site_moments_μB": {"Mn": [2.65, -2.65]}, "with_spin_orbit": {"sizes_of_spin_moments_μB": {"Mn": 2.65}}, "without_it_on_the_same_k_points": {"sizes_of_spin_moments_μB": {"Mn": 2.65}}, "list_of_orders": [{"order": "the ground state's order (spins opposed in half of the Mn–Mn pairs at 6.92 Å)", "energy_meV_per_magnetic_atom": -0.4}, {"order": "parallel spins", "energy_meV_per_magnetic_atom": 0}, {"order": "spins opposed in all of the Mn–Mn pairs at 6.92 Å", "energy_meV_per_magnetic_atom": 1.0}, {"order": "no moments", "energy_meV_per_magnetic_atom": 3655}]}, "ground_state": {"method": "r²SCAN+U", "program": "dft", "energy_above_hull_meV_per_atom": 48}, "notes_on_the_results": {"notes": ["By their coarse meshes of k-points, the list's energies can be several meV off.", "The magnetic order is undecided, since the lowest states are too close to rank with confidence. One of them has a net moment of 3.0 μB per formula unit, and the values are for another. Spins are opposed in half of the Mn–Mn pairs at 6.92 Å and in 2/3 at 7.99 Å. The spins form alternating (110) layers, 5.7 Å apart. With its spins parallel, the net moment is 3.00 μB per formula unit, which counts the spin outside the spheres too.", "This is the lowest state found from four collinear starts. The list's distances and energies, per Mn, are from rougher runs with fewer k-points, on the structure relaxed from parallel spins. With the full k-points, and relaxed only where that promised a gain, this state lies 0.3 meV per Mn below parallel spins. Relaxing this order promised next to no gain, so its structure is the one to which the parallel start relaxed. The gap depends on the order: in r²SCAN+U and on the same k-points, another state, with a net moment of 3.0 μB per formula unit, has a gap that is 0.13 eV narrower. In the list, the state at +3655 is a metal."]}}